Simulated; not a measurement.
{"title": "S in place of As, by its depth in InAs(110)", "sort": "surface segregation", "process": "epitaxy on InAs from the vapour, or its doping, pretreatment or contamination", "equation": "S (deep) + As (shallow) → S (shallow) + As (deep)", "surface": "InAs(110): unreconstructed, and the face of cleavage rather than the usual one of growth. It is clean.", "series": [{"series": "surface segregation, as the dopant changes (its sublattice: anion sites; crystal: InAs; face: (110); cover: none)", "what_changes": "the dopant", "here": "S"}, {"series": "surface segregation, as the crystal changes (dopant: S; its sublattice: anion sites; face: (110); cover: none)", "what_changes": "the crystal", "here": "InAs"}], "method": {"slab": "The slab has 9 atomic layers, and was built at the bulk's r²SCAN+rVV10 lattice constants. Its lowest layer is held, as is the underside's ending of H. The top's reconstruction and cover were chosen, and weren't tested against others. The dopant was relaxed from the lattice's sites, and from those with four neighbours in the lattice also with one bond stretched. No other form, such as an interstitial, was searched for. For this record DFT relaxed all but the 24 held atoms of the slab's 120 (In₅₄As₅₃H₁₂S), in a periodic cell of 12.90 by 12.17 Å at 90° (1.57 nm²) that is 32.5 Å high.", "dft": "Plane-wave PAW DFT in our DFT code, with a cutoff of 510 eV (around which the plane waves fade out), a 2×2 mesh of k-points shifted from Γ by 0.5 and 0.5 of a step, Gaussian smearing of 0.02 eV and a dipole correction. Structures were converged on r²SCAN+rVV10's own forces, to 0.03 eV/Å unless a doubt says otherwise, by our optimiser, in which a learned potential only chooses the next point. Each energy is then a single point with a search for lower electronic states, magnetic ones included. The values in HSE06-D3(BJ), rev-vdW-DF2 and RPBE are such single points on r²SCAN+rVV10's structures, and not those methods' own minima or saddles. RPBE has no dispersion term, so can put a state that dispersion binds, as it does a large adsorbed molecule, far too high. The values on a finer k-mesh are single points on the same structures.", "search": "Each slab was relaxed by DFT from the built lattice, with no search for rebuilt forms, so a lower form may exist.", "warnings": "The optimiser's points go through the program's interface for dynamics, which can warn of a trajectory's energy whenever the search jumps to an unrelated structure. A real change of electronic state at a given structure shows against its single point, and is then listed as a doubt."}, "known_errors": ["This sort of step missed our check against measurements. Against 6 measured segregation enthalpies on Si(001) and Ge(001), r²SCAN+rVV10 was off by 0.29 eV on average (53% of their mean size), and too low in 4. On the same structures the error was 0.30 eV (53%) in HSE06-D3(BJ), 0.26 eV (47%) in rev-vdW-DF2, 0.28 eV (51%) in RPBE. Of 9 differences over 0.3 eV between those cases, r²SCAN+rVV10 had the right sign in 8, and was off by 0.39 eV (72%) on average. The references are all one laboratory's, from growth that may not have reached equilibrium, and no compound was checked.", "On our structures, mostly of non-metals, VASP's single points repeated 133 of r²SCAN+rVV10's barriers to 0.008 eV on average (1% of their mean size), and 159 reaction energies to 0.012 eV (1%). A finer k-mesh moved such values by under 0.01 eV on average (under 1%), and by 0.17 eV at most.", "Segregation energies can depend more on the k-mesh than that average, where the dopant gives a carrier. A dopant can also give its carrier to the surface's own states, and its energy then needn't have levelled off by the deep reference's layer.", "Energies are electronic ones, extrapolated to no smearing, with no zero-point, thermal or entropy terms and no spin–orbit coupling. They hold for this slab and coverage, and the slab's size wasn't varied for this case."], "doubts": ["Some of these results are doubtful; see the notes after them."], "values": [{"quantity": "segregation energy to the top atomic layer", "definition": "The neutral slab's energy with the S atom there, less that with it in the sixth atomic layer, so it's negative where the shallower site is favoured. There is one S atom to 157 Å² of the face, so neither state is the dilute bulk's. A state whose carrier was spread out was also relaxed from the structure and moments of one in which it's trapped.", "eV": {"r²SCAN+rVV10": -0.62, "HSE06-D3(BJ)": -0.75, "rev-vdW-DF2": -0.32, "RPBE": -0.32, "r²SCAN+rVV10 on a finer k-mesh": -0.48}, "agreement": "The slab's 3 methods with dispersion agree on the sign, and span 0.43 eV, or 69% of r²SCAN+rVV10's value. RPBE, without dispersion, has the same sign as r²SCAN+rVV10."}, {"quantity": "segregation energy to the second atomic layer", "definition": "As for the value before, at this site.", "eV": {"r²SCAN+rVV10": -0.24, "HSE06-D3(BJ)": -0.28, "rev-vdW-DF2": -0.04, "RPBE": -0.07, "r²SCAN+rVV10 on a finer k-mesh": -0.1}, "agreement": "The slab's 3 methods with dispersion agree on the sign, and span 0.24 eV, or 100% of r²SCAN+rVV10's value. RPBE, without dispersion, has the same sign as r²SCAN+rVV10."}, {"quantity": "segregation energy to the third atomic layer", "definition": "As for the value before, at this site.", "eV": {"r²SCAN+rVV10": -0.01, "HSE06-D3(BJ)": -0.02, "rev-vdW-DF2": 0.01, "RPBE": 0.03, "r²SCAN+rVV10 on a finer k-mesh": -0.03}, "agreement": "The slab's 3 methods with dispersion lie on both sides of zero, and span 0.03 eV."}, {"quantity": "segregation energy to the fourth atomic layer", "definition": "As for the value before, at this site.", "eV": {"r²SCAN+rVV10": -0.03, "HSE06-D3(BJ)": -0.03, "rev-vdW-DF2": -0.01, "RPBE": 0.0, "r²SCAN+rVV10 on a finer k-mesh": -0.04}, "agreement": "The slab's 3 methods with dispersion agree on the sign, and span 0.02 eV."}], "notes": ["HSE06-D3(BJ)'s values are less sure, since the program warned of the state “S in the third atomic layer”, the state “S in the fourth atomic layer” and the state “S in the sixth atomic layer” (gap may close).", "In HSE06-D3(BJ) the atoms' moments differ much from r²SCAN+rVV10's in the state “S in the sixth atomic layer”."], "states": {"about": "All of these are r²SCAN+rVV10's, unless a key names another method. An atom's number is its place in the cell, and a bonded neighbour is any atom within about 1.3 times the sum of the covalent radii, which at a saddle can be a mere contact. Atoms' moments are Hirshfeld's. A slab's gap and edges are those of the whole thin slab at its k-points, surface states and underside included, so they aren't the material's own. Those points omit Γ, so they can overstate even the slab's gap, and serve only to compare states. The dipole is the whole cell's, and is positive where its positive end is on top.", "each": [{"state": "S in the top atomic layer", "formula": "In₅₄As₅₃H₁₂S", "forms_relaxed_by_dft": 1, "bonded_neighbours_Å": {"S4": "In7 2.50, In16 2.52, In8 2.71"}, "bader_charges_e": {"S4": -0.96}, "moments_muB": {"cell": 1.0, "In8": 0.47, "As5": 0.15}, "gap_eV": {"r²SCAN+rVV10": 0.74, "HSE06-D3(BJ)": 0.96}, "band_edges_from_the_vacuum_eV": {"r²SCAN+rVV10": {"highest_filled": -4.63, "lowest_empty": -3.89}, "HSE06-D3(BJ)": {"highest_filled": -4.67, "lowest_empty": -3.72}}, "dipole_e_Å": 0.09, "positions_Å": "S4 2.09 4.42 24.46; In7 -0.10 5.55 24.04; In8 4.35 5.90 24.70; In16 2.15 2.91 22.44"}, {"state": "S in the second atomic layer", "formula": "In₅₄As₅₃H₁₂S", "forms_relaxed_by_dft": 2, "bonded_neighbours_Å": {"S20": "In32 2.59, In22 2.62, In23 2.62, In8 2.77"}, "bader_charges_e": {"S20": -0.99}, "moments_muB": {"cell": 1.0, "In8": 0.45, "As4": 0.13, "As5": 0.13}, "gap_eV": {"r²SCAN+rVV10": 0.66, "HSE06-D3(BJ)": 0.88}, "band_edges_from_the_vacuum_eV": {"r²SCAN+rVV10": {"highest_filled": -4.55, "lowest_empty": -3.88}, "HSE06-D3(BJ)": {"highest_filled": -4.59, "lowest_empty": -3.71}}, "dipole_e_Å": -0.01, "positions_Å": "In8 4.30 5.99 24.64; S20 4.30 7.51 22.31; In22 2.17 9.01 22.50; In23 6.43 9.01 22.50; In32 4.30 5.95 20.25"}, {"state": "S in the third atomic layer", "formula": "In₅₄As₅₃H₁₂S", "forms_relaxed_by_dft": 3, "bonded_neighbours_Å": {"S28": "In40 2.64, In31 2.67, In32 2.67, In16 2.70"}, "bader_charges_e": {"S28": -0.99}, "moments_muB": {"cell": 0.8}, "gap_eV": {"r²SCAN+rVV10": 0.04, "HSE06-D3(BJ)": 0.09}, "dipole_e_Å": 0.19, "positions_Å": "In16 2.15 2.91 22.59; S28 2.15 4.41 20.34; In31 -0.02 5.97 20.31; In32 4.32 5.97 20.31; In40 2.15 2.91 18.17"}, {"state": "S in the fourth atomic layer", "formula": "In₅₄As₅₃H₁₂S", "forms_relaxed_by_dft": 3, "bonded_neighbours_Å": {"S44": "In56 2.64, In32 2.64, In46 2.66, In47 2.66"}, "bader_charges_e": {"S44": -0.98}, "moments_muB": {"cell": 0.87}, "gap_eV": {"r²SCAN+rVV10": 0.04, "HSE06-D3(BJ)": 0.1}, "dipole_e_Å": 0.07, "positions_Å": "In32 4.30 5.96 20.29; S44 4.30 7.50 18.15; In46 2.13 9.03 18.19; In47 6.47 9.03 18.19; In56 4.30 5.95 16.01"}, {"state": "S in the sixth atomic layer", "formula": "In₅₄As₅₃H₁₂S", "forms_relaxed_by_dft": 3, "bonded_neighbours_Å": {"S68": "In80 2.64, In56 2.66, In70 2.66, In71 2.66"}, "bader_charges_e": {"S68": -0.99}, "gap_eV": {"r²SCAN+rVV10": 0.0, "HSE06-D3(BJ)": 0.08}, "dipole_e_Å": -0.01, "positions_Å": "In56 4.30 5.95 16.04; S68 4.30 7.48 13.87; In70 2.13 9.02 13.87; In71 6.47 9.02 13.87; In80 4.30 5.94 11.72"}]}, "notes_on_the_results": {"doubts": ["In the deep reference the dopant's carrier is spread out, while with the dopant in some shallower sites it's trapped on one other atom. Those values include that trapping, which a hybrid tends to favour."]}, "run_times": ["r²SCAN+rVV10 relaxation in our DFT code, with the learned potential PET-MAD choosing the steps, 12 runs (120 atoms): 431 to 2,275 s each on 32 vCPUs (AMD EPYC, Intel Xeon).", "r²SCAN+rVV10 single point in our DFT code, with a search for lower electronic states, 12 runs (120 atoms): 283 to 746 s each on 32 vCPUs (AMD EPYC, Intel Xeon).", "rev-vdW-DF2 single point in our DFT code, with a search for lower electronic states, 5 runs (120 atoms): 215 to 512 s each on 32 vCPUs (Intel Xeon).", "RPBE single point in our DFT code, with a search for lower electronic states, 5 runs (120 atoms): 150 to 659 s each on 32 vCPUs (AMD EPYC, Intel Xeon).", "HSE06-D3(BJ) single point in our DFT code, with a search for lower electronic states, 5 runs (120 atoms): 43 to 54 s each on one H100.", "r²SCAN+rVV10 single point in our DFT code, with a search for lower electronic states, 5 runs (120 atoms): 474 to 1,199 s each on 60 vCPUs (AMD EPYC)."]}